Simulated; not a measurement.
{"formula": "Zr6IrC4", "space_group": "Cmcm", "property": "orbital make-up of the electronic states", "method": {"name": "r²SCAN, with Löwdin's projections of the states", "program": "our DFT code", "known_error": "In our tests on 61 crystals, our DFT code and VASP agreed within 0.05 eV on a centre and 1 point on a share nine times in ten, but another choice of orbitals often changes a share by 10 to 60% of itself, and typically moves a centre by 0.1 eV, or by 0.3 for an early metal's d and 0.7 for a metal's p."}, "notes": ["Our DFT code projects the states on free atoms' orbitals, made orthogonal by Löwdin's method, and our own script averages over energy, so counts and shares are approximate.", "A shell's centre is the mean energy of the middle 80% of its filled states, over all its element's atoms, and its marks are the means around their 10% and 90% points. Its count includes its share of the bonds, so a formally empty shell has one too.", "Energies are from the Fermi level, and states are counted down to −12 eV, or −17 for Zr 4d and C 2p. A shell may have gaps between its marks, so its centre is a mean and needn't be a level. Weight in a distant band can pull a mark far out, and the centre too.", "Densities of states are of both spins, and are converged to about 5%, except beside narrow peaks and in dips. Those at the Fermi level are averaged over about 0.1 eV, so beside a steep edge they take in its tail.", "The rest of the states lies in shells that aren't named, such as most elements' outer s, or in no orbital, as between the atoms. Most metals' empty p shells aren't projected on, so their neighbours' counts and shares take in part of that weight.", "These states are calculated without spin–orbit coupling, which would split Ir 5d."], "values": {"filled_shells": {"Zr 4d": {"electrons_per_atom": 2.8, "centre_eV": null, "lower_mark_eV": null, "upper_mark_eV": -0.4}, "Ir 5d": {"electrons_per_atom": 8.0, "centre_eV": -3.0, "lower_mark_eV": -4.0, "upper_mark_eV": -1.7}, "C 2p": {"electrons_per_atom": 3.3, "centre_eV": -2.67, "lower_mark_eV": -4.2, "upper_mark_eV": -1.5}}, "states_at_the_fermi_level_per_eV_per_atom": 0.25, "mean_states_per_eV_per_atom_in_ranges_from_the_fermi_level": {"−1.5 to 0 eV": 0.39, "−0.3 to 0 eV": 0.52, "0 to 0.3 eV": 0.25, "0 to 1.5 eV": 0.33}, "shares_at_the_fermi_level_percent": {"Zr 4d": 67, "C 2p": 10, "Ir 5d": 8, "the rest": 15}, "states_at_the_fermi_level_per_eV_per_atom_of_its_element": {"Zr 4d": 0.31, "Ir 5d": 0.21, "C 2p": 0.07}}, "structure": {"cell": {"a": 3.36, "b": 11.187, "c": 17.704}, "sites": [["Zr", "4a", 0, 0, 0], ["Zr", "4c", 0, 0.1584, 0.25], ["Zr", "8f", 0, 0.2765, 0.5784], ["Zr", "8f", 0, 0.4563, 0.1515], ["Ir", "4c", 0, 0.8377, 0.25], ["C", "8f", 0, 0.0906, 0.1217], ["C", "8f", 0, 0.3612, 0.0393]], "relaxed_in": "r²SCAN", "starting_structure": "a calculated one from the Alexandria database"}, "ground_state": {"method": "r²SCAN", "program": "our DFT code", "energy_above_hull_meV_per_atom": 13, "magnetic_order": "none"}, "notes_on_the_results": {"notes": ["Part of Zr 4d lies far down, among the s bands, which pull its lower mark down to −7.3 eV, and can pull its centre too, which comes out at −2.62 eV, so neither is given as a value.", "Within 1.5 eV of the Fermi level the density of states, per eV and atom and averaged over about 0.1 eV, is highest (0.68) at −0.30 eV. It stays above half of that from −0.83 to −0.08 eV. Within 1.5 eV of the Fermi level it is lowest (0.19) at −1.15 eV."]}, "run_times": {"this_property": ["Our DFT code, r²SCAN single point with density of states (22 atoms, 363 k-points, 1,600-point k-mesh for the density of states): 1.7 min on 16 vCPUs (AMD EPYC)."]}}